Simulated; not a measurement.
{"formula": "CuO", "space_group": "P4_2/mmc", "property": "relaxed structure and formation energy", "method": {"name": "r²SCAN", "program": "dft", "known_error": "On oxides and halides in our tests, it missed measured formation enthalpies by 0.07 eV per atom and volumes by 1% on average. Its competing phases and elements may have used one too. Put on one zero, their energies agreed within 0.13 meV per atom in nine of ten, but about one magnetic run in fifty ended in another state."}, "notes": ["The hull is built from a list of measured and predicted phases of these elements, in the same method. Most of those were relaxed by a learned potential and then loosely by DFT, which in a few left the potential's cell as it was.", "In our tests the cohesive energies of 22 transition metals missed by 0.4 eV per atom on average, and a compound carries its elements' errors in proportion.", "The formation energy is relative to fcc Cu and O₂ molecules.", "A real form can lie above another if it is made at high pressure or temperature. DFT can also misrank two forms, as r²SCAN puts rutile above anatase, and hcp Co above bcc.", "The relaxed crystal is itself among the listed phases, one from the Materials Project.", "r²SCAN binds monovalent Cu in oxides too weakly against divalent Cu and the metal, by about 0.1 eV for each Cu atom in our test against measurement. So it makes Cu₂O unstable against CuO and Cu, though the real one is stable.", "Its gap is called direct or indirect in the zone of the magnetic cell, which is twice as large as the crystal's primitive cell and folds its bands.", "r²SCAN can choose the wrong magnetic order, or give one to a crystal that really has none."], "caution": "Some of these results are doubtful; see the notes after them.", "values": {"formation_energy_eV_per_atom": -0.761, "energy_above_hull_meV_per_atom": 9, "cohesive_energy_eV_per_atom": 4.13, "band_gap_eV": 0.4, "gap_is_direct": false, "least_direct_gap_eV": 0.82, "density_g_per_cm3": 6.14, "volume_Å3_per_atom": 10.76, "magnetic_order": "antiferromagnetic", "kind_of_order_is_decided_in_this_method": true, "net_moment_μB_per_formula_unit": 0.0, "dimensions_of_bonding": 3, "is_polar": false, "nearest_neighbours_Å": {"Cu–O": 1.94}, "neighbours": {"Cu": "4 O at 1.94 Å and 4 Cu at 2.89 Å [CuO₄ square, angles 83 to 97°]", "O": "4 Cu at 1.94 Å"}, "lowest_mixture_of_other_formulas": [{"formula": "Cu4O3", "space_group": "I4_1/amd", "share_of_atoms": 0.5, "formation_energy_eV_per_atom": -0.647, "structure_is_from": "the Materials Project"}, {"formula": "Cu3O4", "space_group": "P2_1/c", "share_of_atoms": 0.5, "formation_energy_eV_per_atom": -0.668, "structure_is_by_analogy": true}], "energy_above_that_mixture_meV_per_atom": -104}, "measured": ["The calculation began from the structure of COD 7212242 (Volanti et al., CrystEngComm, 2010, doi:10.1039/b922978g).", "Measured on CuO (C2/c): cohesive energy 744.8 kJ/mol (standard enthalpy of atomisation at 298 K).", "Measured on CuO (C2/c): cohesive energy 741 kJ/mol (heats of formation).", "Measured on CuO (C2/c): density 6.35 g/cm³ (298 K).", "Measured on CuO (tenorite, C2/c): density 6.51 g/cm³ (X-ray density).", "Measured on CuO (tenorite, C2/c): density 6.509 g/cm³ (299 K, X-ray density).", "Measured on CuO (tenorite, C2/c): formation enthalpy -157.3 kJ/mol (298 K).", "Measured on CuO (C2/c): formation enthalpy -0.814 eV/atom (298 K).", "Measured on CuO (monoclinic, C2/c): formation enthalpy -157.3 kJ/mol.", "Measured on CuO (C2/c): volume 10.13 Å³/atom (diffraction)."], "structure": {"cell": {"a": 2.894, "c": 5.141}, "sites": [["Cu", "2c", 0, 0.5, 0], ["O", "2e", 0, 0, 0.25]], "relaxed_in": "r²SCAN", "before_relaxation": {"source": "a measured one from the Crystallography Open Database", "space_group": "C2/c", "cell": {"a": 4.684, "b": 3.423, "c": 5.129, "beta": 99.54}, "sites": [["Cu", "4c", 0.25, 0.25, 0], ["O", "4e", 0, 0.0816, 0.25]]}}, "notes_on_the_results": {"notes": ["DFT reaches this structure both by itself and after a learned potential has taken the relaxation's first steps. No distortion of lower symmetry was looked for, except any that an order of spins or orbitals brings, so the crystal may be unstable against one.", "Its volume ends 6% larger than in the measured structure from which it began, which is beyond the usual error.", "The crystal's relaxation began in space group C2/c with 4 atoms in the primitive cell, and ended within 0.03 Å of the higher symmetry of space group P4_2/mmc.", "Through its 4 O, Cu shares edges with 2 Cu, and corners with 8 Cu (Cu–O–Cu 116°).", "The crystal lies 9 meV per atom above another structure of this formula, one from the Materials Project in space group C2/c. That structure has a formation energy of −0.771 eV per atom and 10.7 Å³ per atom, and is listed with 4 atoms in its primitive cell. That structure was calculated in its measured magnetic order, which our search of orders doesn't reach. On its own mesh of k-points, that structure's gap is 0.6 eV in r²SCAN (a full calculation may find another magnetic order, and a gap that differs by about 1 eV). The Materials Project or the COD lists a sample in that space group.", "Without a U, the gap in r²SCAN of a compound with moments on an open d shell can be several times too narrow."]}, "run_times": {"relaxation_and_ground_state": ["r²SCAN single point, 14 runs: from 9 s (4 atoms, 192 k-points, spin-polarised) to 25 s (8 atoms, 512 k-points, spin-polarised) on 4 vCPUs (Intel Xeon), summing to 3.7 min.", "r²SCAN single point, 5 runs (spin-polarised, light settings): from 4 s (8 atoms, 360 k-points) to 6 s (16 atoms, 144 k-points) on 16 vCPUs (AMD EPYC), summing to 25 s.", "r²SCAN relaxation, 6 runs (spin-polarised): from 4 s (8 atoms, 200 k-points, 2 steps) to 18 s (4 atoms, 4,608 k-points, 4 steps) on 16 vCPUs (AMD EPYC), summing to 60 s.", "r²SCAN relaxation, 3 runs (4 atoms): from 14 s (384 k-points, spin-polarised, 2 steps) to 41 s (864 k-points, 8 steps) on 4 vCPUs (Intel Xeon), summing to 80 s.", "r²SCAN single point with band energies, 2 runs (8 atoms, 512 k-points, spin-polarised): 8 s (bands at 38 k-points) and 16 s (bands at 349 k-points) on 16 vCPUs (AMD EPYC).", "Together these used 49 vCPU-minutes."]}}